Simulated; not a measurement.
{"formula": "Na3AlV2O8", "space_group": "P-3m1", "property": "Bader charges", "method": {"name": "r²SCAN, with Bader's analysis of the density", "program": "our DFT code", "known_error": "In our tests on over 100 crystals, our DFT code's and VASP's mean charges of an element differed by 0.01 e in the median, and by about 0.3 e at most, in perchlorates, where our DFT code's match a calculation with all the electrons."}, "notes": ["Sites are numbered by element in the order of the structure's list, and are given only where an element's atoms differ by 0.05 e or more.", "A Bader charge is not an oxidation state: in a salt it's usually smaller, and in an alloy it also counts how the atoms share the space.", "Our own script averages the atoms' charges, and gives any maximum of the density on a bond between two like atoms of a non-metal or metalloid to those atoms.", "The remaining notes are on the crystal's structure and ground state.", "In a chromate or an alkali metal's vanadate, the gap in r²SCAN can be too wide, as four were by 15 to 23% in our tests."], "values": {"mean_charges_e": {"Na": 0.9, "Al": 2.61, "V": 2.26, "O": -1.23}, "charges_of_unlike_sites_e": {"O1": -1.05, "O2": -1.29}, "mean_basin_volumes_Å3": {"Na": 8.6, "Al": 3.2, "V": 7.3, "O": 15.6}}, "structure": {"cell": {"a": 5.395, "c": 6.676}, "sites": [["Na", "1a", 0, 0, 0], ["Na", "2d", "1/3", "2/3", 0.342], ["Al", "1b", 0, 0, 0.5], ["V", "2d", "1/3", "2/3", 0.7688], ["O", "2d", "1/3", "2/3", 0.0153], ["O", "6i", 0.1627, 0.8373, 0.6698]], "relaxed_in": "r²SCAN", "starting_structure": "a calculated one from the Alexandria database"}, "ground_state": {"method": "r²SCAN", "program": "our DFT code", "energy_above_hull_meV_per_atom": 15, "magnetic_order": "none"}, "run_times": {"this_property": ["Our DFT code, r²SCAN single point with Bader charges (14 atoms, 288 k-points): 20 s on 4 vCPUs (Intel Xeon)."]}}